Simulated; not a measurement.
{"formula": "Yb(OH)2Cl", "space_group": "Pnma", "property": "band gap", "method": {"name": "HSE06, without phonons or spin–orbit coupling", "program": "dft", "known_error": "We have no test on such magnets, and in our tests on 44 magnetic insulators of 3d metals HSE06 missed the measured gap by 0.7 eV on average."}, "notes": ["Spin–orbit coupling, which is left out, splits a partly filled f shell, and may change this gap markedly.", "Coordinates of k are in the reciprocal axes of the conventional cell.", "The remaining notes are on the crystal's structure and ground state.", "r²SCAN binds trivalent Yb too weakly, by about 0.6 eV for each Yb atom beyond its usual error, and divalent YbCl₂ by 0.4, in our tests against measurement. It also puts Yb's filled 4f levels too high, which narrows the gap of a compound of divalent Yb or closes it.", "r²SCAN+rVV10 can choose the wrong magnetic order, or give one to a crystal that really has none."], "values": {"band_gap_eV": 4.01, "gap_type": "indirect, but nearly direct", "valence_top_at": "Γ", "conduction_bottom_at": "zone-boundary point k = (0, 0.5, 0.5)", "least_direct_gap_eV": 4.03, "least_direct_gap_at": "Γ", "band_gap_with_spin_orbit_eV": null}, "structure": {"cell": {"a": 12.559, "b": 3.53, "c": 6.11}, "sites": [["Yb", "4c", 0.0546, 0.25, 0.2515], ["O", "4c", 0.0453, 0.25, 0.8678], ["O", "4c", 0.4185, 0.25, 1.0014], ["H", "4c", 0.1165, 0.25, 0.8063], ["H", "4c", 0.3453, 0.25, 0.0515], ["Cl", "4c", 0.2869, 0.25, 0.6054]], "relaxed_in": "r²SCAN+rVV10", "starting_structure": "a calculated one from the Materials Project"}, "ground_state": {"method": "r²SCAN+rVV10", "program": "dft", "energy_above_hull_meV_per_atom": 0, "band_gap_eV": 0.69, "band_gap_with_spin_orbit_eV": 0.74, "magnetic_order": "antiferromagnetic"}, "notes_on_the_results": {"notes": ["HSE06 with spin–orbit coupling isn't set up here for magnets. The change that the coupling makes in r²SCAN+rVV10 would leave a gap of 4.06 eV, but what it does to this partly filled shell there needn't hold in HSE06."]}, "run_times": {"this_property": ["HSE06 single point with band energies (24 atoms, 24 k-points, bands at 4 k-points, spin-polarised): 9.4 min on 16 vCPUs (AMD EPYC)."]}}